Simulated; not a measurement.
{"formula": "MgV4O8", "space_group": "Cm", "property": "band gap", "method": {"name": "HSE06, without phonons or spin–orbit coupling", "program": "dft", "known_error": "In our tests on seven magnetic oxides of Ti or V, HSE06's gap was 0.9 to 2.2 eV wider than the measured one."}, "notes": ["The least direct gap is taken within one spin.", "HSE06 can hold up moments and open a false gap in a compound that is really a metal, as many with one d electron or a mixed valence are.", "Coordinates of k are in the reciprocal axes of the conventional cell.", "The remaining notes are on the crystal's structure and ground state.", "r²SCAN+U can choose the wrong magnetic order, or give one to a crystal that really has none."], "caution": "The crystal's structure or ground state is in some doubt; see the notes after the results.", "structure": {"cell": {"a": 14.23, "b": 2.949, "c": 9.357, "beta": 130.43}, "sites": [["Mg", "2a", 0, 0, 0], ["V", "2a", 0.0177, 0, 0.7065], ["V", "2a", 0.2921, 0, 0.6287], ["V", "2a", 0.5063, 0, 0.3622], ["V", "2a", 0.8086, 0, -0.0023], ["O", "2a", 0.1303, 0, 0.4539], ["O", "2a", 0.2013, 0, 0.9057], ["O", "2a", 0.4544, 0, 0.1013], ["O", "2a", 0.5038, 0, 0.8539], ["O", "2a", 0.5191, 0, 0.5754], ["O", "2a", 0.8118, 0, 0.7911], ["O", "2a", 0.8348, 0, 0.5507], ["O", "2a", 0.8807, 0, 0.2384]], "relaxed_in": "r²SCAN+U (U = 1 eV on V)", "starting_structure": "a calculated one from the Materials Project"}, "values": {"band_gap_eV": 1.2, "gap_type": "indirect", "valence_top_at": "zone-boundary point k = (0.5, 0.5, −0.5)", "conduction_bottom_at": "zone-boundary point k = (0, 0, 0.5)", "least_direct_gap_eV": 1.64, "least_direct_gap_at": "zone-boundary point k = (0, 0, 0.5)", "sizes_of_the_largest_moments_within_atomic_spheres_μB": {"V": 1.48}}, "ground_state": {"method": "r²SCAN+U", "program": "dft", "energy_above_hull_meV_per_atom": 95, "band_gap_eV": 0.1, "magnetic_order": "ferromagnetic"}, "notes_on_the_results": {"notes": ["Both edges belong to the majority spin.", "The remaining notes are on the crystal's structure and ground state.", "Another structure of this formula, one from the Materials Project in space group C2/m, lies 28 meV per atom below the crystal."]}, "run_times": {"this_property": ["HSE06 single point with band energies, 2 runs (13 atoms, 48 k-points, spin-polarised): 20 min (bands at 5 k-points) and 29 min (bands at 6 k-points) on 16 vCPUs (AMD EPYC)."]}}